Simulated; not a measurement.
{"formula": "Sr2Bi2O2S3", "space_group": "C2/m", "property": "point defect", "of": {"defect": "Li on Sr's site"}, "method": {"name": "r²SCAN supercell at one k-point, searched from several starting structures in PBEsol, corrected for its size, and set against HSE06's band edges", "program": "VASP 6.6.1, with our DFT code for the band edges and the permittivity, and pydefect 0.10.1 for the correction", "known_error": "Twenty-four acceptors' levels were 0.26 eV from measured ones on average, and mostly too deep; formation energies were 0.5 eV off for Schottky and Frenkel pairs, nearly all in halides, and a like calculation of neutral oxygen vacancies was 0.8 eV off."}, "notes": ["Charges from +1 to −1 were calculated, in a supercell of 54 atoms whose images lie 10.0 Å apart. There, at one mean-value k-point, away from Γ, VASP relaxed nine defect structures with PBEsol, and then, with r²SCAN, the best at each charge that the defect held. A relaxation stops, often at its first step in the second functional, once it is predicted to gain under 4 meV more in the first or 8 meV in the second, and that gain is counted. One that runs out of steps may have up to 50 meV left. The size correction (after Kumagai and Oba) uses a static permittivity of 12 to 109 by axis.", "Only the nearest neighbours are listed, so longer bonds may be left out.", "The remaining notes are on the crystal's structure and ground state.", "Without spin–orbit coupling, the gap in r²SCAN of a compound of Pb, Bi or Po can be far wider than the real one, as it is in PbTe and Bi₂Te₃.", "With spin–orbit coupling a gap in r²SCAN is usually too narrow, so it needn't be nearer the real one than the gap without."], "caution": "Some of these results are doubtful; see the notes after them.", "structure": {"cell": {"a": 13.143, "b": 3.981, "c": 9.514, "beta": 124.19}, "sites": [["Sr", "4i", 0.0981, 0, 0.3913], ["Bi", "4i", 0.3079, 0, 0.8642], ["O", "4i", 0.313, 0, 0.6509], ["S", "2a", 0, 0, 0], ["S", "4i", 0.3705, 0, 0.2865]], "relaxed_in": "r²SCAN", "starting_structure": "a calculated one, made by putting other elements into a structure from the Materials Project or the Crystallography Open Database and relaxing it with the learned potential PET-OMat"}, "values": {"host_band_gap_eV": 2.08, "stable_charges": [0, -1], "transition_levels": [{"charges": "0/-1", "above_valence_band_eV": 0.01, "below_conduction_band_eV": 2.07, "kind": "shallow acceptor"}], "formation_energy_with_fermi_level_at_valence_band_top_eV": {"0": 1.42, "-1": 1.43}, "formation_energy_with_fermi_level_in_mid_gap_eV": 0.39, "growth_for_these_energies": {"favours_the_defect": "most", "chemical_potentials_from_elements_at_0_K_eV": {"Li": -1.95, "Sr": -4.17}, "in_equilibrium_with": ["elemental Bi", "solid SrS from the Materials Project", "solid Sr₄Bi₆S₁₃ (structure by analogy)", "solid Li₂SO₄ from the Materials Project"]}}, "ground_state": {"method": "r²SCAN", "program": "our DFT code", "energy_above_hull_meV_per_atom": 0, "magnetic_order": "none"}, "notes_on_the_results": {"notes": ["Aligned by the mean electrostatic potential, HSE06's valence-band top lies 0.25 eV below r²SCAN's, and its conduction-band bottom 0.04 eV above r²SCAN's, whose gap is 1.78 eV with the supercell's settings. These values leave out spin–orbit coupling, which narrows the ground state's gap by 0.47 eV. Unless it is said below, a deep level stays put while those edges move, so its depth changes by that edge's shift.", "The level (0/−1) is shallow: no deeper state of its hole was found by a search that began in PBEsol, and a hydrogen-like model with a calculated band mass of 0.56 free-electron masses binds it by under 0.01 eV.", "At a charge of −1, it has 3 O at 1.97 to 2.01 Å and 1 S at 3.31 Å, where Sr had 3 O at 2.45 to 2.50 Å and 3 S at 3.18 to 3.25 Å (of which 2 S are now 4.12 Å away), and lies 0.9 Å off the site.", "With the Fermi level at the valence-band top, the formation energy is 3.29 eV at a charge of +1. By these runs that charge is never stable, and in a larger cell the defect may not keep it.", "O₂ is taken as no richer than at 1000 K and 1 bar, and all else is at 0 K. With the Fermi level less than 0.65 eV below the conduction-band bottom its energy is below zero, so it would form until it had pushed the Fermi level back."]}, "run_times": {"this_property": ["Our DFT code, r²SCAN single point (9 atoms, 48 k-points): 7 s on 4 vCPUs (AMD EPYC).", "Our DFT code, HSE06 single point with band energies (9 atoms, 54 k-points, bands at 4 k-points): 1.7 min on 16 vCPUs (Intel Xeon).", "Our DFT code, r²SCAN single point with band energies (9 atoms, 108 k-points, bands at 4 k-points): 9 s on 4 vCPUs (Intel Xeon 6975P-C).", "Our DFT code, r²SCAN DFPT Γ-point phonons, permittivity and Born charges with their ground state (9 atoms, 81 k-points, further k-points of its own for the field's response): 54 s on 16 vCPUs (AMD EPYC).", "Our DFT code, r²SCAN DFPT Γ-point phonons with their ground state (9 atoms, 300 k-points): 41 s on 16 vCPUs (AMD EPYC).", "pydefect, finite-size charge corrections, 9 runs: 2 s each on 4 vCPUs, summing to 18 s.", "Its runs, timed or not, include those on the perfect crystal, and any on an element, but not those behind its hull of competing phases."]}}